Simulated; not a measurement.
{"fragment": "Mo(CO)6", "formula": "MoC6O6", "face": "Mo(111)", "about": "Part of a network of reactions for the thermal atomic layer deposition of Mo on itself. The slab was cut from the crystal at rev-vdW-DF2's lattice (a = 3.149 Å), and is 9.7 Å thick, with its lowest 50% of atoms held. In rev-vdW-DF2 its surface energy is 8% above that of the lowest face that was tried, (110). In rev-vdW-DF2's tests of this slab with Cl, CO and an adatom, a finer k-mesh than the energies' moved an energy of adsorption by up to 0.03 eV (1.5%), a wider cell (where the site was the same) by 0.010 eV (0.6%), and more held layers by 0.06 eV (3.7%), where the percentages are of those energies' mean size.", "method": "Plane-wave PAW DFT. rev-vdW-DF2 made the structures and vibrations, from starts that learned potentials proposed, and r²SCAN+rVV10, optB88-vdW and RPBE are single points on those structures. optB88-vdW is close kin to rev-vdW-DF2, so their agreement shows little, and RPBE has no dispersion, so it binds large fragments too weakly. A star marks what is adsorbed. Each fragment is alone in its cell on a clean face, where a film that grows is crowded and rough. Energies are electronic, with no zero-point energy unless they say so. The slab is Mo108, with its lowest 54 atoms held, in a cell of 1.55 nm² by 27.5 Å, with a dipole correction. Its k-mesh is 2×2 shifted for structures and 2×2 shifted for energies, which are extrapolated from a Gaussian smearing of 0.2 eV. Each energy had a search for lower electronic states. rev-vdW-DF2's also tested for a magnet, and the other methods have spin only where it found one. Free molecules and solids were relaxed in rev-vdW-DF2 too, in cells and meshes of their own, and each method has one cutoff for them and the slab. Atoms count as bonded within 1.22 times the sum of their covalent radii plus 0.1 Å, and hollows of different stacking aren't told apart. Wavenumbers are with the slab held still, so by the reduced mass the stretch of a bond to one of its atoms is too low, by up to about half where that atom is much the lighter.", "search": "The learned potential PET-MAD relaxed 112 starts, which were made by bringing the free molecule down onto the face, and as that could put its centre on the slab, 72 more that were docked. It then tried 96 changes to the lowest. Another learned potential relaxed 144 more starts. DFT relaxed 5 of the proposed structures. Its state came from none of those searches' starts, but from a second search or a saddle's descent.", "known_errors": ["Against 9 binding energies of H, O and small molecules on Ru, Rh and Ir, derived from measurements, the mean absolute error was 0.33 eV (29% of the mean size) in rev-vdW-DF2, 0.49 (43%) in r²SCAN+rVV10, 0.33 (29%) in optB88-vdW and 0.29 (25%) in RPBE. In rev-vdW-DF2, all of them were too strong. RPBE's error is mostly that of NH₃ and two alkanes, which it binds too weakly or not at all. In rev-vdW-DF2, 7 differences between them of over 0.2 eV (0.61 on average) were 25% off, and 100% had the right sign. So rev-vdW-DF2 missed our pass mark (0.2 eV and 25%, with differences under 50% off and 85% right in sign). Trends between faces are barely tested. No measured case had a halogen, a precursor or a large ligand, or was on Mo or a compound.", "In all 26 whole reactions that were checked against tabulated enthalpies (of metal halides, carbonyls and RuO₄), all four methods put the way from the gaseous precursor to the film too far uphill, by a mean 1.6 to 1.9 eV a molecule (47% to 57% of the mean size). Their spread doesn't show this error, and how it's shared among the steps is unknown.", "A random 75 early fragments were searched again, about three times as hard and from another seed. In rev-vdW-DF2 that found a state over 0.1 eV lower (3% of a mean formation energy) in 6 of them, by at most 0.8 eV. The larger ones among them had had about 50 to 65 starts on PET-MAD, where later ones have 112."], "first_starts_that_became_something_else_on_PET-MAD": {"Mo(CO)4* + 2 CO*": 1, "Mo(CO)3* + 3 CO*": 1}, "adsorption_energy_eV": {"reaction": "Mo(CO)6(g) → Mo(CO)6*", "rev-vdW-DF2": -4.41, "r²SCAN+rVV10": -5.01, "optB88-vdW": -4.12, "RPBE": -1.82, "range": "3.19 eV, 83% of their mean size (0.89 eV without RPBE)", "signs": "agree"}, "formation_energy_eV": {"reaction": "Mo(solid) + 6 CH4(g) + 6 H2O(g) → Mo(CO)6* + 18 H2(g)", "rev-vdW-DF2": 7.02, "r²SCAN+rVV10": 8.16, "optB88-vdW": 6.61, "RPBE": 9.94, "range": "3.33 eV, 42% of their mean size (1.55 eV without RPBE)", "signs": "agree"}, "desorption": {"about": "Whole, by detailed balance with an ideal gas, assuming that every collision sticks with no barrier, on 15 sites a nm². It may react sooner. The adsorbate's atoms vibrate harmonically on a rigid slab, with imaginary modes and those under 50 cm⁻¹ raised to that, which understates the entropy of what is loosely bound.", "°C": [200, 300, 400], "rev-vdW-DF2_zero_point_change_on_adsorbing_eV": -0.1, "free_energy_of_adsorption_at_10_Pa_eV": {"rev-vdW-DF2": [-2.92, -2.59, -2.27], "r²SCAN+rVV10": [-3.52, -3.19, -2.86], "optB88-vdW": [-2.63, -2.3, -1.98], "RPBE": [-0.33, 0.0, 0.33]}, "log10_rate_constant_per_s": {"rev-vdW-DF2": [-27.4, -19.1, -13.3], "r²SCAN+rVV10": [-33.8, -24.4, -17.8], "optB88-vdW": [-24.3, -16.6, -11.2], "RPBE": [0.2, 3.7, 6.1], "range": [34.0, 28.1, 23.9], "range_without_RPBE": [9.5, 7.8, 6.6]}}, "in_rev-vdW-DF2": {"bonded": "Mo to 3 Mo; C to 1 Mo; C to 2 Mo; O to 2 Mo (×2); C to 4 Mo; C to 3 Mo; O to 1 Mo", "bonds_to_the_slab_Å": {"Mo1–Mo(s)": [2.83, 2.84, 2.98], "C2–Mo(s)": [2.43], "C6–Mo(s)": [2.01, 2.33], "O7–Mo(s)": [2.17, 2.35], "C8–Mo(s)": [2.16, 2.18, 2.3, 2.5], "O9–Mo(s)": [2.12, 2.16], "C12–Mo(s)": [2.17, 2.18, 2.49], "O13–Mo(s)": [2.04]}, "own_bonds_Å": {"Mo1–C2": 2.03, "C2–O3": 1.17, "Mo1–C4": 2.02, "C4–O5": 1.15, "Mo1–C6": 2.3, "C6–O7": 1.3, "Mo1–C8": 2.24, "C8–O9": 1.38, "Mo1–C10": 2.03, "C10–O11": 1.15, "Mo1–C12": 2.25, "C12–O13": 1.31}, "bader_charge_e": -3.29, "bader_charges_e": {"Mo1": 1.26, "C2": 0.62, "O3": -1.11, "C4": 0.89, "O5": -1.1, "C6": 0.03, "O7": -1.14, "C8": -0.34, "O9": -1.04, "C10": 0.89, "O11": -1.1, "C12": -0.06, "O13": -1.1}, "work_function_eV": {"clean": 4.27, "with_it": 4.87}, "d_band_centre_of_the_bonded_atoms_when_clean_eV": -0.16, "largest_move_of_a_slab_atom_Å": 0.3, "wavenumbers_cm-1": "38 52 61 68 90 100 109 129 137 165 191 257 291 309 328 331 347 364 370 382 389 398 401 413 423 432 442 463 486 502 523 538 569 961 1128 1192 1828 1976 2007", "poses_and_their_eV_above_it_on_the_structures_mesh": [["Mo to 3 Mo; C to 1 Mo; C to 2 Mo; O to 2 Mo (×2); C to 4 Mo; C to 3 Mo; O to 1 Mo", 0.0], ["Mo to 3 Mo; C to 2 Mo; O to 2 Mo (×2); C to 4 Mo; C to 1 Mo; C to 3 Mo; O to 1 Mo", 0.0], ["Mo to 3 Mo; C to 1 Mo; C to 4 Mo; O to 2 Mo (×2); C to 2 Mo; C to 3 Mo; O to 1 Mo", 0.0], ["Mo to 3 Mo; C to 2 Mo (×2); O to 2 Mo (×2); C to 3 Mo; O to 1 Mo; C to 1 Mo", 0.1], ["Mo to 4 Mo; C to 4 Mo (×3); O to 3 Mo (×2); O to 2 Mo", 0.62]], "structure_Å": "Mo1 0.00 0.00 1.92; C2 0.07 -1.97 2.41; O3 0.03 -3.03 2.91; C4 -1.19 -0.04 3.55; O5 -1.83 -0.13 4.50; C6 0.36 2.19 1.29; O7 1.49 2.82 1.42; C8 1.86 -0.04 0.67; O9 3.09 0.19 1.23; C10 1.33 0.63 3.32; O11 2.06 1.01 4.12; C12 -2.11 0.05 1.13; O13 -3.17 -0.49 1.68; Mo(s) -1.21 -0.68 -0.71; Mo(s) -1.33 1.87 0.25; Mo(s) 1.02 -1.98 0.17; Mo(s) 1.01 3.31 -0.64; Mo(s) 3.22 1.97 0.08; Mo(s) 1.03 0.64 -1.37; Mo(s) 3.38 -0.72 -0.71; Mo(s) -3.48 -1.77 0.12"}, "run_times": ["a search for a fragment's poses with the learned potential PET-MAD (121 atoms): 2,034 s on 16 vCPUs (AMD EPYC).", "relaxations with a learned potential, and not DFT (121 atoms): 34 s on one shared H100.", "rev-vdW-DF2 relaxation of a slab, 6 runs (108 to 121 atoms): 110 to 2,028 s each on 16 vCPUs (AMD EPYC, Intel Xeon).", "rev-vdW-DF2 single point on a slab, with a search for lower electronic states, 3 runs (108 to 121 atoms): 54 to 2,095 s each on 16 vCPUs (AMD EPYC, Intel Xeon).", "r²SCAN+rVV10 single point on a slab, with a search for lower electronic states, 2 runs (108 to 121 atoms): 330 to 974 s each on 16 vCPUs (Intel Xeon).", "optB88-vdW single point on a slab, with a search for lower electronic states, 2 runs (108 to 121 atoms): 64 to 95 s each on 16 vCPUs (AMD EPYC).", "RPBE single point on a slab, with a search for lower electronic states, 2 runs (108 to 121 atoms): 66 to 70 s each on 16 vCPUs (AMD EPYC).", "rev-vdW-DF2 force constants of an adsorbate by finite differences in the DFT code, 3 runs (121 atoms): 1,027 to 3,513 s each on 16 vCPUs (AMD EPYC, Intel Xeon)."]}